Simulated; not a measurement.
{"material": "Ruddlesden–Popper Ca₃Hf₂O₇, stress-free", "wanted": "its permittivity, soft modes and gap, as a capacitor's dielectric", "series": ["Ruddlesden–Popper A₃Hf₂O₇, stress-free: A changes", "Ruddlesden–Popper Ca₃M₂O₇, stress-free: M changes", "Ruddlesden–Popper Caₙ₊₁HfₙO₃ₙ₊₁, stress-free: n changes"], "method": "Plane-wave PAW DFT in VASP 6.6.1 (a patched build, r10), at 0 K and without spin, in a neutral periodic cell, Ca₆Hf₄O₁₄. It has a cutoff of 600 eV, mostly the GW potentials, a correction for Pulay stress, and 16 k-points, moved a quarter of a step off Γ. The learned potential PET-MAD searched for distortions from 34 shaken starts, and PBEsol relaxed its lowest minimum. Each functional relaxed the atoms and the lattice itself, and went on downhill wherever a vibration at Γ was unstable, alone or with a strain, whose stiffness was taken from the learned potential. So only distortions with this cell's period were tried. Force constants are by central differences: along all 69 directions in PBEsol, and along the soft and polar ones (12 in r²SCAN+rVV10 and 12 in the LDA) in the others, with PBEsol's between the rest. Optical permittivities and Born charges are by perturbation theory, which VASP doesn't have for meta-GGAs. So each permittivity that is labelled r²SCAN+rVV10 has that functional's structure and forces, but PBEsol's optical part and Born charges on that structure. For fields of 1 MV/cm, the atoms are relaxed at fixed strain under the field's forces on their zero-field Born charges, with the symmetry that the field leaves. Gaps are on a finer mesh through Γ. A hybrid's is for the r²SCAN+rVV10 structure, as PBEsol's gap there plus the hybrid's change from it on a coarse mesh. The dielectric-dependent hybrid is PBE0 with its share of exact exchange set to 1 over PBEsol's mean optical permittivity there.", "definitions": "Permittivities are relative and at fixed strain, for one domain with classical ions at 0 K, and have no part from moving walls, hopping defects or carriers. a, b and c are the conventional axes of the ideal Ruddlesden–Popper structure, as this cell deforms them. Where it shears them, values along a, b and c are along the three perpendicular directions that lie nearest to them. A mean is a third of the trace. A numerical range is for every force constant being 0.1 eV/Å² stiffer or softer, and a permittivity is given as over a value where a direction that carries a dipole is too flat to resolve. The permittivity between two fields is the change in electric displacement over the change in field, each applied to the relaxed cell. An axis's soft mode is the lowest transverse vibration that gives at least a tenth of the ions' permittivity along it, or else the one that gives most. Where several give about a tenth, a slight change in the forces can change which that is. A negative frequency is an imaginary one. A polar distortion is one that allows a polarisation which the ions on their ideal sites wouldn't, and may be only a dopant's off-centring. Shifts are from the nearest ideal sites, less the anions' mean shift. Their polarisation has no part from the electrons, and includes that of the atoms that move around a dopant or vacancy, which isn't ferroelectricity. Space groups hold within 0.012 Å, and coordinations are Hoppe's effective ones. A cell's framework is the bonds of the cations on Hf's sites, up to 1.3 times each one's mean length. The cell counts as its phase while it keeps most of the ideal framework's bonds, gains few others, and keeps roughly its shape, so it may be tilted, distorted, or rebuilt around a dopant.", "known_errors": ["Against measurements, where the first method is judged by marks that were set beforehand. In these checks alone, a cell with any polar distortion counts as having a 1/ε of 0, since none of the measured crystals is ferroelectric.", "1/ε of zirconates, hafnates, scandates and like perovskites at room temperature, in r²SCAN+rVV10, PBEsol and the LDA: 22 values are off by a mean 10%, 13% and 11%, or with signs −2.5%, −8% and −2.3% (mark 20%). That passes.", "1/ε between undoped oxides or their axes, in r²SCAN+rVV10, PBEsol and the LDA: 20 changes are off by 23%, 24% and 26% of their mean size (mark 50%); the sign is right in 20, 20 and 20 of 20 (mark 80%). That passes. Scored again afterwards, with each polar cell's own permittivity: 20 changes are off by 24%, 26% and 26% of their mean size; the sign is right in 20, 19 and 20 of 20.", "The permittivity in a field has no check against measurements for such oxides.", "Undoped oxides' soft modes at room temperature, in r²SCAN+rVV10, PBEsol and the LDA: 11 values are off by a mean 17%, 27% and 15%, or with signs −14%, −27% and −9% (mark 15%). That misses.", "Undoped oxides' lattice constants at room temperature, in r²SCAN+rVV10, PBEsol and the LDA: 12 values are off by a mean 0.2%, 0.3% and 1.2%, or with signs −0.2%, −0.3% and −1.2% (mark 0.5%). That passes.", "Undoped oxides' optical permittivity, which for the first method is PBEsol's on its structure, in r²SCAN+rVV10, PBEsol and the LDA: 7 values are off by a mean 15%, 16% and 15%, or with signs 15%, 16% and 15% (mark 10%). That misses.", "Undoped oxides' gaps, mostly optical ones, in HSE06, the dielectric-dependent hybrid, r²SCAN+rVV10, PBEsol and the LDA: 18 values are off by a mean 8%, 6%, 29%, 42% and 40%, or with signs −2.6%, 3.0%, −29%, −42% and −40% (mark 10%); 11 changes are off by 38%, 20%, 38%, 48% and 43% of their mean size (mark 50%); the sign is right in 10, 11, 10, 9 and 10 of 11 (mark 80%). That passes.", "A ferroelectric cell's permittivity is that of one frozen domain. So a dopant or strain that makes it more polar can lower it here, and yet raise it at room temperature, by bringing the Curie point nearer. No such permittivity has a check against measurements.", "A finer k-mesh moved a soft mode's force constant by up to 0.1 eV/Å² in rutile, anatase and SrTiO₃, which is about 3% of a permittivity of 100, and 30% of one of 1,000. Equivalent axes can differ by as much. Four cases were repeated whole on finer meshes, which moved their gaps by under 1%.", "In the first 63 repeats in Quantum ESPRESSO, with other potentials, PBEsol's 1/ε differed by a median 3%. Soft crystals differed more: KTaO₃'s permittivity was about 330 here and 2,500 there, and BaO's 109 and 75.", "The learned potential slightly favours polar forms. Of the first 135 cells that were searched again from another seed, two ended lower, by 1 and 4 meV per formula unit. "], "static_permittivity_along_a_b_c": {"r²SCAN+rVV10": [21.0, 21.0, 18.0], "PBEsol": [23.0, 23.0, 19.7], "LDA": [21.5, 21.5, 19.2]}, "mean_static_permittivity": {"r²SCAN+rVV10": 20.0, "PBEsol": 21.9, "LDA": 20.7}, "optical_permittivity_along_a_b_c": {"PBEsol on the r²SCAN+rVV10 structure": [4.22, 4.22, 4.14], "PBEsol": [4.22, 4.22, 4.14], "LDA": [4.26, 4.26, 4.17]}, "along b (the most polarisable axis in PBEsol)": {"static_permittivity's_numerical_range": {"r²SCAN+rVV10": [20.7, 21.4], "PBEsol": [22.5, 23.4], "LDA": [21.1, 21.9]}, "permittivity_between_fields_of_±1_MV_per_cm": {"r²SCAN+rVV10": 20.9, "PBEsol": 23.0, "LDA": 21.5}, "polarisation_gained_in_each_field_uC_per_cm2": {"r²SCAN+rVV10": [1.76, 1.77], "PBEsol": [1.93, 1.96], "LDA": [1.8, 1.82]}, "energy_stored_in_each_field_J_per_cm3": {"r²SCAN+rVV10": [0.88, 0.88], "PBEsol": [0.97, 0.98], "LDA": [0.9, 0.91]}}, "soft_mode_along_a_b_c_per_cm": {"r²SCAN+rVV10": [177, 177, 186], "PBEsol": [169, 169, 129], "LDA": [172, 172, 182]}, "its_share_of_the_ions'_permittivity": {"r²SCAN+rVV10": [0.12, 0.12, 0.32], "PBEsol": [0.12, 0.12, 0.1], "LDA": [0.12, 0.12, 0.33]}, "the_cell's_lowest_and_highest_optical_vibration_per_cm": {"PBEsol": [77, 772]}, "gap_eV": {"r²SCAN+rVV10": 5.06, "PBEsol": 4.46, "LDA": 4.43, "HSE06": 6.2, "dielectric-dependent hybrid": 6.85}, "dielectric-dependent_hybrid's_share_of_exact_exchange": 0.239, "space_group": {"r²SCAN+rVV10": "Cmc2_1, with a polar distortion", "PBEsol": "Cmc2_1, with a polar distortion", "LDA": "Cmc2_1, with a polar distortion"}, "a_b_c_A": {"r²SCAN+rVV10": [4.003, 4.003, 19.729], "PBEsol": [4.002, 4.002, 19.688], "LDA": [3.966, 3.966, 19.468]}, "angles_deg": {"r²SCAN+rVV10": [90.0, 90.0, 91.6], "PBEsol": [90.0, 90.0, 91.6], "LDA": [90.0, 90.0, 91.8]}, "volume_per_formula_unit_A3": {"r²SCAN+rVV10": 158.04, "PBEsol": 157.63, "LDA": 153.05}, "mean_polar_shift_of_Hf_along_a_b_c_A": {"r²SCAN+rVV10": [-0.036, 0.036, 0.0], "PBEsol": [-0.039, 0.039, 0.0], "LDA": [-0.039, 0.039, 0.0]}, "polarisation_of_the_ions'_shifts_by_formal_charges_uC_per_cm2": {"r²SCAN+rVV10": 13.9, "PBEsol": 14.4, "LDA": 15.1}, "mean_angle_at_the_anions_that_join_octahedra_deg": {"r²SCAN+rVV10": 146.9, "PBEsol": 146.6, "LDA": 145.8}, "what_explains_them_in_r²SCAN+rVV10": {"by_element": {"Ca": {"mean_bond_A": 2.387, "shortest_bond_A": 2.248, "coordination": 5.7, "largest_shift_A": 0.41, "mean_PBEsol_born_charge_along_a_b_c_e": [2.37, 2.37, 2.47]}, "Hf": {"mean_bond_A": 2.082, "shortest_bond_A": 2.058, "coordination": 6.0, "largest_shift_A": 0.12, "mean_PBEsol_born_charge_along_a_b_c_e": [5.55, 5.55, 5.11]}, "O": {"largest_shift_A": 0.68, "mean_PBEsol_born_charge_along_a_b_c_e": [-2.6, -2.6, -2.52]}}, "framework's_bonds": {"ideal": 24, "lost": 0, "new": 0}, "valence_edge": {"over_the_mean_potential_at_the_oxygen_cores_eV": 121.39, "elements'_shares": {"O": 0.94}}, "conduction_edge": {"over_the_mean_potential_at_the_oxygen_cores_eV": 126.45, "elements'_shares": {"Hf": 0.77, "Ca": 0.16, "O": 0.07}}}, "r²SCAN+rVV10_structure": {"cell_A": [[3.947, 3.947, 0.0], [4.059, -4.059, 0.0], [-1.974, -1.973, -9.864]], "fractional_positions": {"Ca": "0.1854 0.4452 0.3855; 0.9894 0.5518 0.0000; 0.7001 0.9452 0.3855; 0.3146 0.9452 0.6145; 0.5106 0.0518 0.0000; 0.7999 0.4452 0.6145", "Hf": "0.3979 0.4995 0.7976; 0.1021 0.9995 0.2024; 0.8997 0.9995 0.7976; 0.6003 0.4995 0.2024", "O": "0.1802 0.2022 0.7561; 0.0759 0.7022 0.7561; 0.3961 0.5432 0.5981; 0.4241 0.2022 0.2439; 0.7238 0.3028 0.8415; 0.1039 0.0432 0.4019; 0.7020 0.0432 0.5981; 0.1043 0.9627 0.0000; 0.3198 0.7022 0.2439; 0.6177 0.8028 0.8415; 0.7762 0.8028 0.1585; 0.8823 0.3028 0.1585; 0.7980 0.5432 0.4019; 0.3957 0.4627 0.0000"}}, "run_times": ["a search with the learned potential PET-MAD, 3 runs (16 to 24 atoms): 34 to 96 s each on 16 vCPUs (AMD EPYC, Intel Xeon).", "PBEsol relaxation in VASP, 6 runs (16 to 24 atoms): 96 to 320 s each on 16 vCPUs (AMD EPYC).", "PBEsol forces on displaced atoms in VASP, 7 runs (16 to 24 atoms): 248 to 861 s each on 16 vCPUs (AMD EPYC, Intel Xeon).", "r²SCAN+rVV10 relaxation in VASP, 3 runs (16 to 24 atoms): 703 to 951 s each on 16 vCPUs (AMD EPYC).", "PBEsol permittivity and Born charges by perturbation theory in VASP, 4 runs (16 to 24 atoms): 519 to 1,148 s each on 16 vCPUs (AMD EPYC).", "r²SCAN+rVV10 forces on displaced atoms in VASP, 8 runs (16 to 24 atoms): 487 to 966 s each on 16 vCPUs (AMD EPYC).", "r²SCAN+rVV10 relaxation under constant forces in VASP, 2 runs (24 atoms): 835 to 1,079 s each on 16 vCPUs (AMD EPYC).", "r²SCAN+rVV10 levels on a fine mesh in VASP (24 atoms): 223 s on 16 vCPUs (AMD EPYC).", "PBEsol relaxation under constant forces in VASP, 2 runs (24 atoms): 213 to 255 s each on 16 vCPUs (AMD EPYC, Intel Xeon).", "PBEsol levels on a fine mesh in VASP, 4 runs (16 to 24 atoms): 114 to 206 s each on 16 vCPUs (AMD EPYC, Intel Xeon).", "LDA relaxation in VASP, 3 runs (16 to 24 atoms): 184 to 308 s each on 16 vCPUs (AMD EPYC).", "LDA forces on displaced atoms in VASP, 5 runs (16 to 24 atoms): 131 to 1,028 s each on 16 vCPUs (AMD EPYC).", "LDA permittivity and Born charges by perturbation theory in VASP (24 atoms): 924 s on 16 vCPUs (AMD EPYC).", "LDA relaxation under constant forces in VASP, 2 runs (24 atoms): 177 to 249 s each on 16 vCPUs (AMD EPYC, Intel Xeon).", "LDA levels on a fine mesh in VASP (24 atoms): 117 s on 16 vCPUs (AMD EPYC).", "HSE06 single point in VASP, 3 runs (16 to 24 atoms): 238 to 564 s each on 32 vCPUs (AMD EPYC, Intel Xeon).", "dielectric-dependent hybrid single point in VASP (24 atoms): 804 s on 32 vCPUs (Intel Xeon)."]}